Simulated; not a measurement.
{"formula": "Mg3Nb2O8", "space_group": "Cmce", "property": "point defect", "of": {"defect": "Li on Mg's site", "site": ["Mg", "8e", 0.25, 0.1305, 0.25]}, "method": {"name": "HSE06 supercell at one k-point, with the atoms held where r²SCAN left them after a search in PBEsol, and corrected for its size", "program": "VASP 6.6.1, with our DFT code for the band gap and the permittivities, and pydefect 0.10.1 for the correction", "known_error": "Only two deep acceptors' levels were checked, which were 0.06 and 0.13 eV deeper than measured; it binds localised holes less deeply than our study in r²SCAN, by up to 2 eV in the widest gaps."}, "notes": ["This Li has no valence electron left to give once the defect's charge is −1, so at +1 the further holes are on the host's atoms. Only the nearest neighbours are listed, so longer bonds may be left out.", "The remaining notes are on the crystal's structure and ground state.", "In a wide-gap oxide of Ti, V, Nb, Ta, Mo or W, the gap in r²SCAN is typically 0 to 15% below the measured edge of absorption, by our tests."], "caution": "Some of these results are doubtful; see the notes after them.", "values": {"host_band_gap_eV": 6.11, "stable_charges": [1, 0, -1], "further_charges_may_be_stable": true, "transition_levels": [{"charges": "+1/0", "above_valence_band_eV": 0.32, "below_conduction_band_eV": 5.79}, {"charges": "0/-1", "above_valence_band_eV": 0.85, "below_conduction_band_eV": 5.26}]}, "structure": {"cell": {"a": 6.124, "b": 11.861, "c": 8.574}, "sites": [["Mg", "4a", 0, 0, 0], ["Mg", "8e", 0.25, 0.1305, 0.25], ["Nb", "8f", 0, 0.1246, 0.6176], ["O", "8f", 0, 0.0012, 0.2423], ["O", "8f", 0, 0.2434, 0.2322], ["O", "16g", 0.2418, 0.1162, 0.4917]], "relaxed_in": "r²SCAN", "starting_structure": "a guess, made by putting other elements into another crystal's structure, and relaxing or resizing it with learned potentials"}, "ground_state": {"method": "r²SCAN", "program": "our DFT code", "energy_above_hull_meV_per_atom": 46, "magnetic_order": "none"}, "notes_on_the_results": {"notes": ["Charges from +3 to −1 were calculated, in a supercell of 78 atoms whose images lie 10.5 Å apart. There, at one mean-value k-point, away from Γ, VASP relaxed 16 defect structures with PBEsol, and then, with r²SCAN, the best at each charge that the defect held. A relaxation stops, often at its first step in the second functional, once it is predicted to gain under 4 meV more in the first or 8 meV in the second, and that gain is counted. One that runs out of steps may have up to 50 meV left. The size correction (after Kumagai and Oba) uses a static permittivity of 8.1 to 9.1 by axis. Of two sites it is on the one that is lowest at a charge of −1, by 0.03 eV in PBEsol. Its other charges were started only there, and on another site its levels may differ.", "VASP then ran HSE06 on three of the defect's structures and on the perfect cell, with the atoms held. Those are the states that were stable in r²SCAN or might become so, and the hybrid hasn't tested any other charge. The valence-band top is the perfect cell's highest level, moved by r²SCAN's step from its k-point to the true top, and the gap of 6.1 eV is HSE06's by our DFT code.", "As the Fermi level rises through the gap, the defect's charge goes from +1 to 0, then −1. (+1/0) lies 0.32 eV above the valence-band top and 5.79 eV below the conduction-band bottom. (0/−1) lies 0.85 eV above the valence-band top and 5.26 eV below the conduction-band bottom.", "Counting from the valence-band top, the study from r²SCAN's energies, in the same gap, has (0/−1) at 1.18 eV. That study's energy at a charge of 0 isn't plain r²SCAN's, whose self-interaction tends to spread a carrier. The trapped hole's energy is taken from its orbital, as calculated in the same structure without that carrier.", "At a charge of −1, it has 6 O at 2.04 to 2.31 Å, where Mg had 6 O at 2.04 to 2.17 Å. At a charge of 0, with one unpaired electron and 85% of the atoms' spin on two O, it has 6 O at 1.98 to 2.38 Å, where Mg had 6 O at 2.04 to 2.17 Å. At a charge of +1, it has 6 O at 1.98 to 2.17 Å, where Mg had 6 O at 2.04 to 2.17 Å, and lies 0.4 Å off the site, and 2 O atoms have moved 0.8 Å off their sites, and two O have formed a bond of 1.52 Å.", "At a charge of +1, HSE06 leaves a force of 1.1 eV/Å, net of any in the perfect cell, on an atom, so that state might gain up to some tenths of an eV by relaxing. With self-interaction taken out, the study in r²SCAN traps a hole 1.18 eV from the valence-band top, at a charge of 0. Methods can differ by half an eV or more on such a carrier, even on one structure.", "No starting structure put a second hole into the first one's distortion, so a state with two may lie lower than any here, which would deepen its level or add one.", "In the study in r²SCAN, the last hole at a charge of +1 is bound hardly more deeply, if at all, than one that traps itself in the perfect crystal, which gains 0.57 eV with its self-interaction avoided. So it may belong or pass to the host, and that charge may not be stable. In such a compound of Nb, HSE06's gap may be too wide as well as too narrow, and the levels' depths err with it."]}, "run_times": {"this_property": ["Our DFT code, r²SCAN single point (26 atoms, 45 k-points): 11 s on 4 vCPUs (Intel Xeon).", "Our DFT code, HSE06 single point with band energies (26 atoms, 3×3×3 k-mesh, bands at 4 k-points): 2.0 min on 16 vCPUs (Intel Xeon).", "Our DFT code, r²SCAN single point with band energies (26 atoms, 90 k-points, bands at 4 k-points): 23 s on 4 vCPUs (Intel Xeon).", "Our DFT code, r²SCAN DFPT Γ-point phonons, permittivity and Born charges with their ground state (26 atoms, 45 k-points, further k-points of its own for the field's response): 55 s on 16 vCPUs (AMD EPYC).", "pydefect, finite-size charge corrections, 26 runs: 2 to 3 s each on 4 vCPUs, summing to 57 s.", "Its runs, timed or not, include those on the perfect crystal, and the semilocal search for the defect's structures."]}}